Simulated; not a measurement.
{"formula": "GdOBr", "space_group": "P4/nmm", "property": "electric field gradients and quadrupole couplings", "method": {"name": "r²SCAN+rVV10", "program": "dft", "known_error": "In our tests on 74 crystals, none a known magnet or with a U, 83 quadrupole couplings lay typically 10% from the measured ones, but small ones can be far off, and in four salts with nearly degenerate d orbitals Fe's Mössbauer splittings were mostly 1.6 to 3 times too large."}, "notes": ["The gradients are for atoms at rest. Vzz is the tensor's principal value of largest size. A coupling is the size of eQVzz/h, for the isotope's tabulated quadrupole moment Q (Stone, IAEA, INDC(NDS)-0833, 2021).", "Spin–orbit coupling is left out, which can move the gradients at and beside Gd. In our tests it moved some heavy elements' by next to nothing, and Bi's in Bi₂Se₃ by over half.", "The gradient at Gd is less sure than the known error says: in our tests on three metals, Gd's was 0.4 to 1.6 times the measured one.", "The gradients are those of the magnetic state, whose order, uneven filling of the orbitals or slight distortion can give a site a gradient or an asymmetry that the structure's symmetry forbids. Where it makes a site's atoms differ, the largest is given. An NQR line leaves out the hyperfine field of that order, which would split it.", "The remaining notes are on the crystal's structure and ground state.", "The gap in r²SCAN+rVV10 is typically 20 to 30% too narrow, by our tests.", "r²SCAN+rVV10 can choose the wrong magnetic order, or give one to a crystal that really has none."], "values": {"sites": {"Gd": {"Vzz_1e21_V_per_m2": 14.7, "asymmetry": 0.0, "isotope": "155Gd", "quadrupole_coupling_size_MHz": 453, "highest_NQR_line_MHz": 226}, "O": {"Vzz_1e21_V_per_m2": 0.74, "asymmetry": 0.0, "isotope": "17O", "quadrupole_coupling_size_MHz": 0.458, "highest_NQR_line_MHz": 0.137}, "Br": {"Vzz_1e21_V_per_m2": -6.71, "asymmetry": 0.0, "Vzz_axis": "along c", "isotope": "79Br", "quadrupole_coupling_size_MHz": 50.1, "highest_NQR_line_MHz": 25.0}}}, "structure": {"origin_choice": 2, "cell": {"a": 3.883, "c": 8.094}, "sites": [["Gd", "2c", 0.25, 0.25, 0.1434], ["O", "2a", 0.75, 0.25, 0], ["Br", "2c", 0.25, 0.25, 0.6596]], "relaxed_in": "r²SCAN+rVV10", "starting_structure": "a calculated one from the Materials Project"}, "ground_state": {"method": "r²SCAN+rVV10", "program": "dft", "energy_above_hull_meV_per_atom": 0, "magnetic_order": "antiferromagnetic"}, "notes_on_the_results": {"notes": ["By Löwdin's projections, Br's p orbital along the axis of Vzz holds 1.84 electrons, and the two across it 1.80 each on average. These counts move charge from anions to cations, so they compare only between sites with like neighbours, and to about 0.03 electron. In our tests an imbalance of under 0.2 electron followed the gradient poorly."]}, "run_times": {"this_property": ["r²SCAN+rVV10 single point with electric field gradients (6 atoms, 294 k-points, spin-polarised): 41 s on 4 vCPUs (AMD EPYC).", "r²SCAN+rVV10 single point (6 atoms, 294 k-points, spin-polarised): 44 s on 4 vCPUs (AMD EPYC).", "Together these used 5.7 vCPU-minutes."]}}